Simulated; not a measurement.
{"material": "amorphous TiO₂ on monolayer MoS₂", "family": "amorphous insulators on monolayer channels", "design": {"channel": "MoS2", "host": "Ti", "guest": null, "share": 0.2, "nitrogen": 0}, "what": "one periodic stack of amorphous TiO₂ and monolayer MoS₂, with two interfaces", "formula": "Mo12Ti38H8O80S24", "method": "A stack is periodic, with one perfect trigonal prismatic sheet of 12 formula units between the two faces of a film of the insulator. The film was melted and quenched alone by the learned potential PET-MAD, with every mass set to 25 u, and four hydrogens on each face, which extra anions balance (two H₂O in an oxide). Restraints kept it within 21 Å, the anions apart, and each hydrogen on an anion near its face. That potential, with D3's dispersion, laid the sheet on the film and set the stack's height. Then r²SCAN+rVV10 relaxed its atoms for up to about eight steps at Γ, and r²SCAN at one other k-point lined up the sheet and the film's middle by the potentials at their atoms. The insulator's edges are medians over 6 cells of the glass alone, which PET-MAD quenched and r²SCAN relaxed. They are from PBE0 with 1/ε∞ of exact exchange, in one snapshot of PET-MAD's zero-point and 300 K vibrations. The sheet is cut from the 2H crystal, as r²SCAN+rVV10 relaxes that. Its edges are the free sheet's in HSE06, each moved as spin–orbit coupling moves r²SCAN's. The code is our DFT code, but for the crystal, the spin–orbit shifts and the glass's ε∞, which are VASP's.", "check_against_measurements": {"summary": "This method failed its check, against 20 barriers for holes by photoemission on MoS₂ and WS₂ of one or more layers. A change of insulator was 1.31 eV off (root mean square), where 0.5 was allowed and predicting no change gives 1.28. The values were 1.0 eV off, and the worst, one each of TiO₂ and ZnO, 2.5 eV. Three changes of channel on silica were 0.95 eV off, against 0.57. Six conduction edges by internal photoemission were from 0.4 eV too low to 1.4 eV too high. These figures are from before hydrogen was tethered to the anions in the melt. The channel's gap, which the barrier for electrons subtracts, is unchecked, as are the density, the permittivity and the bonds.", "properties": {}}, "caveats": ["The barriers rest on the dipoles of the film's faces, which the potential and the assumed amount of hydrogen set, and the standard errors leave that out. The potential feels no long-range field, and nothing keeps a film unpolarised. So a stack's barriers are for the film's middle, between faces whose own can differ by 2 eV. An insulator that is grown on a sheet may meet it quite differently, and its screening of the sheet's gap isn't included.", "A stack has a gap if r²SCAN gives it over 0.3 eV at its one k-point. The others are averaged in, and the mean is unsound if they are the majority.", "By our own rule, a cell is partly crystallised if its cations' strongest Bragg peak is over half a perfect crystal's. Glassy ones have 0.15 to 0.4 of it, and some lie between.", "The hybrid's gaps of these glasses can miss those of real films by about 2 eV either way. Silica's is 9.9 eV against a measured 8.9 (Afanas'ev and Stesmans, 2000).", "The quick quench leaves defects in some films, such as molecules of water, or silicon with under four anions."], "against_photoemission": "In this design's mean, the barrier for holes is within 0.1 eV of one group's measured value. In this design's estimate for four sheets, against channels of more than one layer, the barrier for holes is 2.46 eV above one group's measured value. Those two groups' measurements conflict by about 2.5 eV, once the calculated change with thickness is allowed for.", "this_stack": {"electron_barrier_ev": 0.799, "hole_barrier_ev": 1.772, "r2scan_gap_at_one_k_point_ev": 2.112}, "mean_of_all_stacks": {"electron_barrier_ev": 0.47, "hole_barrier_ev": 2.103, "percent_with_a_gap": 100.0}, "partly_crystallised": false, "strongest_bragg_peak_of_the_cations": 0.252, "closest_pair_across_without_hydrogen": {"atoms": "S–O", "angstrom": 2.91}, "hydrogens_on_no_anion": 0, "oxygens_with_two_or_more_hydrogens": 1, "quench_ps": 14.7, "structure_from_learned_potential": {"lattice_angstrom": [[11.0, 0.0, 0.0], [-5.5, 9.526, 0.0], [0.0, 0.0, 24.628]], "sites_fractional": [["Mo", 0.1657, 0.6639, 0.0675], ["S", 0.8333, 0.3311, 0.0046], ["S", 0.8326, 0.3314, 0.131], ["Mo", 0.3342, 0.9987, 0.0673], ["S", 0.9997, 0.6642, 0.0043], ["S", 0.9982, 0.6637, 0.1302], ["Mo", 0.1662, 0.1653, 0.0677], ["S", 0.8328, 0.8313, 0.0042], ["S", 0.8322, 0.831, 0.1302], ["Mo", 0.3332, 0.4983, 0.0677], ["S", 0.0, 0.1653, 0.0045], ["S", 0.9994, 0.1646, 0.1309], ["Mo", 0.5014, 0.8322, 0.0675], ["S", 0.1664, 0.4978, 0.0046], ["S", 0.1666, 0.4983, 0.131], ["Mo", 0.4996, 0.3307, 0.0673], ["S", 0.1666, 0.9983, 0.0046], ["S", 0.1666, 0.9984, 0.1302], ["Mo", 0.6657, 0.6648, 0.0673], ["S", 0.3326, 0.3313, 0.0045], ["S", 0.3339, 0.3316, 0.1305], ["Mo", 0.8328, 0.9984, 0.0674], ["S", 0.4992, 0.666, 0.0048], ["S", 0.5002, 0.6653, 0.1307], ["Mo", 0.6666, 0.1649, 0.0675], ["S", 0.3336, 0.8313, 0.0045], ["S", 0.335, 0.8318, 0.1295], ["Mo", 0.8333, 0.4973, 0.0674], ["S", 0.5003, 0.1647, 0.0042], ["S", 0.5001, 0.1651, 0.1306], ["Mo", 0.9991, 0.8304, 0.0673], ["S", 0.6674, 0.4979, 0.0049], ["S", 0.6663, 0.4981, 0.1303], ["Mo", 0.9994, 0.3311, 0.0679], ["S", 0.6667, 0.9987, 0.0043], ["S", 0.667, 0.9991, 0.1306], ["Ti", 0.0243, 0.0549, 0.6911], ["Ti", 0.2405, 0.1104, 0.7956], ["O", 0.2557, 0.5891, 0.4501], ["O", 0.1844, 0.3156, 0.2386], ["Ti", 0.7168, 0.446, 0.4471], ["O", 0.5286, 0.3402, 0.5757], ["O", 0.5892, 0.1249, 0.5613], ["Ti", 0.0388, 0.4497, 0.4589], ["Ti", 0.3734, 0.8072, 0.6191], ["O", 0.921, 0.1541, 0.7137], ["O", 0.1648, 0.7227, 0.6244], ["O", 0.4856, 0.5953, 0.5024], ["O", 0.3941, 0.6779, 0.6762], ["O", 0.2119, 0.6515, 0.7592], ["O", 0.5248, 0.3713, 0.4687], ["O", 0.407, 0.8916, 0.7678], ["O", 0.6702, 0.0317, 0.3651], ["Ti", 0.0516, 0.4744, 0.3171], ["Ti", 0.4716, 0.0245, 0.5021], ["O", 0.7812, 0.0405, 0.2619], ["Ti", 0.8595, 0.9472, 0.4971], ["O", 0.9576, 0.4661, 0.6473], ["O", 0.0447, 0.1663, 0.6262], ["O", 0.7838, 0.1631, 0.6375], ["O", 0.2877, 0.2938, 0.5077], ["Ti", 0.7443, 0.7824, 0.7566], ["O", 0.2675, 0.1064, 0.6079], ["O", 0.1499, 0.0916, 0.4303], ["O", 0.1822, 0.9226, 0.7962], ["O", 0.7658, 0.8161, 0.3327], ["O", 0.5931, 0.4449, 0.7913], ["Ti", 0.6758, 0.0076, 0.4356], ["O", 0.0687, 0.6101, 0.3652], ["Ti", 0.4507, 0.4317, 0.5429], ["Ti", 0.4018, 0.6938, 0.5054], ["O", 0.8757, 0.3129, 0.3134], ["Ti", 0.129, 0.9361, 0.2655], ["O", 0.2764, 0.9227, 0.6883], ["O", 0.705, 0.7018, 0.8278], ["O", 0.7254, 0.677, 0.6971], ["O", 0.4769, 0.8732, 0.467], ["Ti", 0.355, 0.2404, 0.4387], ["O", 0.0865, 0.8491, 0.5493], ["O", 0.0608, 0.3107, 0.4878], ["Ti", 0.4157, 0.0963, 0.322], ["O", 0.1699, 0.8384, 0.4424], ["O", 0.3319, 0.9115, 0.3422], ["O", 0.5289, 0.9599, 0.6597], ["O", 0.0364, 0.064, 0.5252], ["O", 0.8816, 0.0819, 0.4371], ["Ti", 0.1573, 0.7986, 0.3714], ["O", 0.8443, 0.6453, 0.6109], ["Ti", 0.3989, 0.721, 0.7511], ["O", 0.3517, 0.9455, 0.5785], ["Ti", 0.7263, 0.0339, 0.7033], ["Ti", 0.8932, 0.7124, 0.5384], ["O", 0.4331, 0.4128, 0.6997], ["Ti", 0.5428, 0.3479, 0.7271], ["O", 0.4323, 0.6071, 0.794], ["O", 0.6168, 0.1316, 0.4573], ["Ti", 0.6744, 0.7084, 0.3909], ["O", 0.7239, 0.4273, 0.7039], ["O", 0.9343, 0.8312, 0.4703], ["O", 0.9088, 0.9294, 0.748], ["O", 0.5751, 0.1515, 0.2839], ["O", 0.2881, 0.1021, 0.2754], ["Ti", 0.0584, 0.1981, 0.4063], ["O", 0.284, 0.6273, 0.5673], ["O", 0.1691, 0.8127, 0.2312], ["Ti", 0.091, 0.5538, 0.5846], ["O", 0.5084, 0.1973, 0.6707], ["O", 0.3436, 0.0832, 0.4882], ["O", 0.7288, 0.5752, 0.3992], ["Ti", 0.4566, 0.1648, 0.6015], ["Ti", 0.6728, 0.0183, 0.5913], ["O", 0.0305, 0.5644, 0.5194], ["Ti", 0.1777, 0.7971, 0.7467], ["O", 0.5393, 0.5891, 0.6083], ["O", 0.1722, 0.4118, 0.681], ["Ti", 0.7111, 0.7269, 0.6258], ["O", 0.1781, 0.1392, 0.7317], ["O", 0.7325, 0.9056, 0.6402], ["O", 0.0708, 0.3756, 0.3903], ["O", 0.8582, 0.4014, 0.4404], ["O", 0.789, 0.7987, 0.5528], ["Ti", 0.1254, 0.2517, 0.5535], ["O", 0.0052, 0.1189, 0.3401], ["O", 0.6571, 0.1211, 0.7424], ["Ti", 0.4963, 0.5048, 0.8296], ["Ti", 0.4715, 0.0475, 0.724], ["O", 0.0427, 0.5418, 0.2523], ["O", 0.9945, 0.6892, 0.7253], ["Ti", 0.2985, 0.5119, 0.3858], ["O", 0.9838, 0.9533, 0.2417], ["O", 0.1239, 0.0895, 0.854], ["O", 0.4324, 0.1695, 0.7673], ["O", 0.6309, 0.8578, 0.7453], ["O", 0.7559, 0.0236, 0.5271], ["O", 0.2984, 0.3856, 0.5931], ["O", 0.5098, 0.8358, 0.5675], ["O", 0.0489, 0.3627, 0.5822], ["O", 0.7757, 0.5481, 0.5066], ["O", 0.6942, 0.835, 0.4447], ["O", 0.2785, 0.3373, 0.3994], ["Ti", 0.8766, 0.5667, 0.6751], ["O", 0.437, 0.2024, 0.3806], ["Ti", 0.8826, 0.9752, 0.2958], ["O", 0.2428, 0.5216, 0.318], ["Ti", 0.7305, 0.1443, 0.3039], ["O", 0.5095, 0.5294, 0.9026], ["Ti", 0.3532, 0.4884, 0.6579], ["Ti", 0.1319, 0.9547, 0.4818], ["O", 0.0221, 0.9115, 0.6524], ["O", 0.4884, 0.6202, 0.379], ["O", 0.0603, 0.8623, 0.3319], ["O", 0.3346, 0.3134, 0.8304], ["Ti", 0.9901, 0.2969, 0.6554], ["Ti", 0.1738, 0.9183, 0.6198], ["H", 0.2316, 0.3971, 0.262], ["H", 0.0921, 0.6401, 0.2405], ["H", 0.2537, 0.838, 0.2108], ["H", 0.2133, 0.2518, 0.2522], ["H", 0.2666, 0.2972, 0.8585], ["H", 0.0548, 0.9937, 0.8616], ["H", 0.5698, 0.5093, 0.9248], ["H", 0.711, 0.759, 0.8585]]}, "structure_after_r2scan": {"lattice_angstrom": [[11.0, 0.0, 0.0], [-5.5, 9.526, 0.0], [0.0, 0.0, 24.628]], "sites_fractional": [["Mo", 0.1616, 0.6636, 0.0635], ["S", 0.8288, 0.3302, 0.0004], ["S", 0.8285, 0.3298, 0.1274], ["Mo", 0.3288, 0.9975, 0.0631], ["S", 0.9949, 0.6634, 0.0002], ["S", 0.9949, 0.6632, 0.1271], ["Mo", 0.1611, 0.1636, 0.0637], ["S", 0.8277, 0.8299, 0.0002], ["S", 0.8279, 0.8304, 0.1273], ["Mo", 0.3284, 0.4974, 0.0638], ["S", 0.9948, 0.1635, 0.0002], ["S", 0.9948, 0.1635, 0.1273], ["Mo", 0.4958, 0.8312, 0.0639], ["S", 0.1619, 0.4967, 0.0002], ["S", 0.1616, 0.4971, 0.127], ["Mo", 0.4942, 0.3295, 0.0639], ["S", 0.1608, 0.9966, 0.0002], ["S", 0.1623, 0.9971, 0.1264], ["Mo", 0.6615, 0.664, 0.064], ["S", 0.3272, 0.3297, 0.0005], ["S", 0.3279, 0.3303, 0.1273], ["Mo", 0.8285, 0.9971, 0.0637], ["S", 0.495, 0.6654, 0.0012], ["S", 0.4951, 0.6641, 0.1275], ["Mo", 0.6618, 0.1638, 0.0636], ["S", 0.3288, 0.8303, 0.0], ["S", 0.3295, 0.8313, 0.1264], ["Mo", 0.829, 0.4966, 0.0639], ["S", 0.4953, 0.1643, 0.0], ["S", 0.4948, 0.1633, 0.127], ["Mo", 0.9944, 0.8297, 0.0637], ["S", 0.6624, 0.4966, 0.0013], ["S", 0.6615, 0.4965, 0.1272], ["Mo", 0.9951, 0.33, 0.0638], ["S", 0.662, 0.9972, 0.0002], ["S", 0.6622, 0.9978, 0.1272], ["Ti", 0.0223, 0.0581, 0.6912], ["Ti", 0.2416, 0.1124, 0.7951], ["O", 0.2691, 0.5889, 0.4485], ["O", 0.116, 0.331, 0.2587], ["Ti", 0.7253, 0.4442, 0.451], ["O", 0.5328, 0.3458, 0.5777], ["O", 0.5912, 0.1299, 0.564], ["Ti", 0.045, 0.4493, 0.4531], ["Ti", 0.372, 0.8081, 0.6189], ["O", 0.9235, 0.162, 0.7131], ["O", 0.1691, 0.7232, 0.6234], ["O", 0.4952, 0.5995, 0.5035], ["O", 0.397, 0.685, 0.6754], ["O", 0.2124, 0.6535, 0.7593], ["O", 0.5324, 0.3721, 0.47], ["O", 0.4049, 0.8951, 0.7684], ["O", 0.6743, 0.0383, 0.3667], ["Ti", 0.0646, 0.4617, 0.3157], ["Ti", 0.4732, 0.0127, 0.5071], ["O", 0.7848, 0.0408, 0.2643], ["Ti", 0.8616, 0.9491, 0.4981], ["O", 0.9598, 0.4682, 0.6436], ["O", 0.0448, 0.1689, 0.6255], ["O", 0.7862, 0.1706, 0.638], ["O", 0.294, 0.2909, 0.5084], ["Ti", 0.7388, 0.7872, 0.759], ["O", 0.2653, 0.1089, 0.6076], ["O", 0.157, 0.0846, 0.4311], ["O", 0.1791, 0.9238, 0.7972], ["O", 0.7696, 0.8141, 0.3362], ["O", 0.5947, 0.4464, 0.792], ["Ti", 0.6804, 0.0109, 0.4373], ["O", 0.0719, 0.5887, 0.3711], ["Ti", 0.4535, 0.4333, 0.5436], ["Ti", 0.4076, 0.6947, 0.5034], ["O", 0.8771, 0.3137, 0.3163], ["Ti", 0.1283, 0.9265, 0.2721], ["O", 0.2713, 0.9231, 0.6893], ["O", 0.7015, 0.7049, 0.8296], ["O", 0.7133, 0.6795, 0.7001], ["O", 0.4787, 0.8701, 0.4633], ["Ti", 0.3638, 0.2351, 0.4406], ["O", 0.0848, 0.8445, 0.5509], ["O", 0.0715, 0.3109, 0.4842], ["Ti", 0.4173, 0.0833, 0.3257], ["O", 0.1689, 0.8288, 0.4442], ["O", 0.3324, 0.8971, 0.3437], ["O", 0.5283, 0.9641, 0.6606], ["O", 0.0407, 0.0649, 0.5252], ["O", 0.8871, 0.0806, 0.4373], ["Ti", 0.1599, 0.7788, 0.3742], ["O", 0.8399, 0.6493, 0.6139], ["Ti", 0.3998, 0.7257, 0.7506], ["O", 0.3506, 0.9505, 0.5818], ["Ti", 0.7276, 0.0396, 0.7044], ["Ti", 0.8914, 0.7164, 0.5402], ["O", 0.4329, 0.4159, 0.6998], ["Ti", 0.543, 0.3516, 0.7273], ["O", 0.4375, 0.6106, 0.7901], ["O", 0.619, 0.1276, 0.4624], ["Ti", 0.6888, 0.7093, 0.3957], ["O", 0.7244, 0.4299, 0.7029], ["O", 0.9334, 0.8291, 0.4723], ["O", 0.9028, 0.9341, 0.7477], ["O", 0.5722, 0.1439, 0.2841], ["O", 0.2844, 0.093, 0.2843], ["Ti", 0.0686, 0.1941, 0.4085], ["O", 0.2949, 0.6302, 0.5683], ["O", 0.1725, 0.8128, 0.2322], ["Ti", 0.0997, 0.5544, 0.5815], ["O", 0.5035, 0.1992, 0.6717], ["O", 0.3464, 0.0745, 0.4912], ["O", 0.747, 0.5786, 0.4046], ["Ti", 0.4563, 0.168, 0.6019], ["Ti", 0.6773, 0.0256, 0.5923], ["O", 0.0506, 0.5637, 0.5143], ["Ti", 0.1764, 0.7985, 0.7478], ["O", 0.5402, 0.5943, 0.6089], ["O", 0.174, 0.4188, 0.6791], ["Ti", 0.7103, 0.7304, 0.6283], ["O", 0.1774, 0.1393, 0.731], ["O", 0.7305, 0.9108, 0.6403], ["O", 0.0841, 0.3681, 0.3875], ["O", 0.8609, 0.3921, 0.4412], ["O", 0.7875, 0.802, 0.5543], ["Ti", 0.1299, 0.2522, 0.5525], ["O", 0.0143, 0.1135, 0.3412], ["O", 0.6574, 0.1282, 0.7423], ["Ti", 0.4957, 0.5061, 0.8287], ["Ti", 0.471, 0.0494, 0.7242], ["O", 0.0557, 0.5458, 0.2557], ["O", 0.9954, 0.6908, 0.7235], ["Ti", 0.3138, 0.5095, 0.3869], ["O", 0.9856, 0.9465, 0.2466], ["O", 0.132, 0.0971, 0.8558], ["O", 0.4314, 0.1716, 0.768], ["O", 0.6292, 0.8663, 0.746], ["O", 0.76, 0.0288, 0.5278], ["O", 0.3008, 0.3878, 0.5929], ["O", 0.5063, 0.8543, 0.5622], ["O", 0.0521, 0.3635, 0.5795], ["O", 0.7889, 0.5439, 0.5113], ["O", 0.6978, 0.8361, 0.4474], ["O", 0.2877, 0.3285, 0.3995], ["Ti", 0.879, 0.5655, 0.6736], ["O", 0.4461, 0.1896, 0.3852], ["Ti", 0.883, 0.9725, 0.2985], ["O", 0.2673, 0.5441, 0.3226], ["Ti", 0.7322, 0.1455, 0.3045], ["O", 0.5007, 0.5266, 0.9015], ["Ti", 0.3554, 0.4934, 0.6573], ["Ti", 0.1362, 0.9496, 0.4826], ["O", 0.0184, 0.9147, 0.652], ["O", 0.5049, 0.6104, 0.3828], ["O", 0.0571, 0.8375, 0.3361], ["O", 0.3313, 0.3184, 0.8262], ["Ti", 0.9914, 0.3003, 0.6537], ["Ti", 0.1728, 0.9213, 0.6213], ["H", 0.2026, 0.4061, 0.2439], ["H", 0.0999, 0.6434, 0.2429], ["H", 0.262, 0.8369, 0.2158], ["H", 0.1402, 0.2635, 0.2719], ["H", 0.2622, 0.2994, 0.8544], ["H", 0.066, 0.0014, 0.8653], ["H", 0.5501, 0.4999, 0.927], ["H", 0.7141, 0.7565, 0.8627]]}, "definitions": "The barrier for holes is the channel's valence edge less the insulator's, and that for electrons is the insulator's conduction edge less the channel's. By our own rule, the glass's valence edge passes over one filled level for every 20 anions, which in oxides usually puts it 0.2 to 0.7 eV under the highest, and with nitrogen can put it further. Its conduction edge passes over up to as many empty levels that are spread over fewer than ten atoms.", "run_times": ["r²SCAN and HSE06 on the channel in our DFT code, 2 runs (3 to 12 atoms): 8 to 30 s each on 16 vCPUs (AMD EPYC, Intel Xeon).", "melt, quench and vibrations of the glass with PET-MAD, 6 runs (105 atoms): 1,273 to 3,228 s each on 4 vCPUs (AMD EPYC, Intel Xeon).", "r²SCAN relaxation of the glass in our DFT code, 6 runs (105 atoms): 143 to 1,404 s each on 16 vCPUs (AMD EPYC, Intel Xeon).", "levels of the glass in our DFT code, once with HSE06 and twice with dielectric-dependent PBE0, 6 runs (105 atoms): 282 to 732 s each on 16 vCPUs (AMD EPYC).", "melt and quench of the film with PET-MAD, 16 runs (126 atoms): 887 to 2,590 s each on 4 vCPUs (AMD EPYC, Intel Xeon).", "relaxation of the sheet on the film with PET-MAD and D3, 16 runs (162 atoms): 304 to 731 s each on 4 vCPUs (AMD EPYC, Intel Xeon).", "r²SCAN+rVV10 relaxation of the stack in our DFT code, 16 runs (162 atoms): 61 to 125 s each on 16 vCPUs (AMD EPYC, Intel Xeon)."]}